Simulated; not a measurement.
{"formula": "Pd2Au5In", "space_group": "Pbam", "property": "orbital make-up of the electronic states", "method": {"name": "r²SCAN, with Löwdin's projections of the states", "program": "our DFT code", "known_error": "In our tests on 61 crystals, our DFT code and VASP agreed within 0.05 eV on a centre and 1 point on a share nine times in ten, but another choice of orbitals often changes a share by 10 to 60% of itself, and typically moves a centre by 0.1 eV, or by 0.3 for an early metal's d and 0.7 for a metal's p."}, "notes": ["Our DFT code projects the states on free atoms' orbitals, made orthogonal by Löwdin's method, and our own script averages over energy, so counts and shares are approximate.", "A shell's centre is the mean energy of the middle 80% of its filled states, over all its element's atoms, and its marks are the means around their 10% and 90% points. Its count includes its share of the bonds, so a formally empty shell has one too.", "Energies are from the Fermi level, and states are counted down to −12 eV, or −17 for In 5s and In 5p. A shell may have gaps between its marks, so its centre is a mean and needn't be a level. Weight in a distant band can pull a mark far out, and the centre too.", "Densities of states are of both spins, and are converged to about 5%, except beside narrow peaks and in dips. Those at the Fermi level are averaged over about 0.1 eV, so beside a steep edge they take in its tail.", "The rest of the states lies in shells that aren't named, such as most elements' outer s, or in no orbital, as between the atoms. Most metals' empty p shells aren't projected on, so their neighbours' counts and shares take in part of that weight.", "These states are calculated without spin–orbit coupling, which would split Au 5d and In 5p."], "values": {"filled_shells": {"Pd 4d": {"electrons_per_atom": 9.4, "centre_eV": -2.65, "lower_mark_eV": -5.2, "upper_mark_eV": -1.5}, "Au 5d": {"electrons_per_atom": 9.7, "centre_eV": -4.42, "lower_mark_eV": -6.2, "upper_mark_eV": -2.2}, "In 5s": {"electrons_per_atom": 1.2, "centre_eV": -6.43, "lower_mark_eV": -8.9, "upper_mark_eV": -1.1}, "In 5p": {"electrons_per_atom": 2.2, "centre_eV": -4.37, "lower_mark_eV": -7.3, "upper_mark_eV": -0.8}}, "states_at_the_fermi_level_per_eV_per_atom": 0.25, "mean_states_per_eV_per_atom_in_ranges_from_the_fermi_level": {"−1.5 to 0 eV": 0.41, "−0.3 to 0 eV": 0.22, "0 to 0.3 eV": 0.28, "0 to 1.5 eV": 0.29}, "shares_at_the_fermi_level_percent": {"Pd 4d": 24, "In 5p": 17, "Au 5d": 16, "In 5s": 5, "the rest": 37}, "states_at_the_fermi_level_per_eV_per_atom_of_its_element": {"Pd 4d": 0.24, "Au 5d": 0.064, "In 5s": 0.11, "In 5p": 0.34}}, "structure": {"cell": {"a": 5.808, "b": 11.611, "c": 4.063}, "sites": [["Pd", "4g", 0.2323, 0.3806, 0], ["Au", "2b", 0, 0, 0.5], ["Au", "4g", 0.2335, 0.129, 0], ["Au", "4h", 0.017, 0.7499, 0.5], ["In", "2d", 0, 0.5, 0.5]], "relaxed_in": "r²SCAN", "starting_structure": "a calculated one from the Alexandria database"}, "ground_state": {"method": "r²SCAN", "program": "our DFT code", "energy_above_hull_meV_per_atom": 9, "magnetic_order": "none"}, "notes_on_the_results": {"notes": ["Within 1.5 eV of the Fermi level the density of states, per eV and atom and averaged over about 0.1 eV, is highest (1.03) at the lower end of that range. Within 1.5 eV of the Fermi level it is lowest (0.21) at −0.30 eV."]}, "run_times": {"this_property": ["Our DFT code, r²SCAN single point with density of states (16 atoms, 162 k-points, 1,152-point k-mesh for the density of states): 95 s on 16 vCPUs (Intel Xeon)."]}}